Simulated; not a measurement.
{"formula": "BN", "space_group": "P6_3/mmc", "property": "one free layer's structure and bands, and the energy to peel it off the crystal", "method": {"name": "r²SCAN+rVV10, with HSE06 for the gap that is marked so", "program": "dft", "known_error": "In our tests its exfoliation energies lay within the wide scatter of measurements for three crystals and 35% under the one measurement for a fourth, the gaps of 11 monolayers were on average a fifth narrower than tunnelling spectra give on a substrate (which itself narrows them), and the ionisation energies of three dichalcogenides were within 0.15 eV of the usual values on a substrate, so that with the narrow gaps their affinities came out 0.4 to 0.6 eV too large, while wide-gap BN's ionisation energy was 1.5 eV too small. Those tests were all without HSE06."}, "notes": ["The layer's values leave out spin–orbit coupling.", "The shortest contact between the crystal's layers is N–N.", "The layer was relaxed with about 14 Å of vacuum between its images, keeping its symmetry, and wasn't tested for distortions or unstable vibrations. Its cell is converged to about 0.3% by its stress, with any steps made between relaxations in fixed cells.", "The space group and the ground state are the bulk crystal's, as are the sizes of the errors in the later notes, though their warnings about the method hold for the layer too.", "The remaining notes are on the crystal's structure and ground state.", "The gap in r²SCAN+rVV10 is typically 20 to 30% too narrow, by our tests."], "caution": "Some of these results are doubtful; see the notes after them.", "structure": {"free_layer": {"layer_group_in_its_standard_setting": "p-6m2", "cell": {"a": 2.499, "b": 2.499, "gamma": 120.0}, "columns": ["element", "x", "y", "height_Å"], "atoms": [["B", 0.6667, 0.3333, 0.0], ["N", 0.0, 0.0, 0.0]], "relaxed_in": "r²SCAN+rVV10"}, "bulk_crystal": {"cell": {"a": 2.499, "c": 7.005}, "sites": [["B", "2c", "1/3", "2/3", 0.25], ["N", "2b", 0, 0, 0.25]], "relaxed_in": "r²SCAN+rVV10", "starting_structure": "a calculated one from the Materials Project"}}, "values": {"exfoliation_energy_meV_per_Å2": 16.7, "exfoliation_energy_meV_per_atom": 45, "exfoliation_energy_from_a_better_stacking_meV_per_Å2": 21.7, "layer_band_gap_eV": 5.19, "layer_gap_is_direct": false, "layer_least_direct_gap_eV": 5.37, "layer_valence_top_at": "K", "layer_conduction_bottom_at": "Γ", "layer_band_gap_hse06_eV": 5.65, "layer_ionisation_energy_eV": 6.04, "layer_electron_affinity_eV": 0.85, "layer_magnetic_order": "none", "layer_thickness_between_outermost_nuclei_Å": 0.0, "layer_strain_when_freed_percent": 0.0, "layer_spacing_in_the_crystal_Å": 3.5, "shortest_contact_between_layers_Å": 3.5}, "ground_state": {"method": "r²SCAN+rVV10", "program": "dft", "energy_above_hull_meV_per_atom": 14, "magnetic_order": "none"}, "notes_on_the_results": {"notes": ["By an estimate from runs of rigid layers, the crystal would gain 5.0 meV/Å² by sliding its layers to another stacking.", "Where the edges lie is less sure than the gap, since other valleys may come close.", "In HSE06, by the DFT code, at the same positions and without spin–orbit coupling, the layer's gap is 5.65 eV, indirect by 0.47 eV. The crystal's gap in HSE06 is 4.76 eV.", "The lowest empty level lies so near the vacuum's that it may be a diffuse state, which spreads out from the layer's faces. Its depth, and so the gap and the affinity, can depend much on the functional.", "The remaining notes are on the crystal's structure and ground state.", "The crystal lies 14 meV per atom above another structure of this formula, a measured one (COD 9008997) in space group P6_3/mmc too but with its atoms arranged differently."]}, "run_times": {"this_property": ["r²SCAN+rVV10 single point, 21 runs: from 2 s to 8 s (both of those: 4 atoms, 324 k-points) on 4 vCPUs (AMD EPYC), summing to 1.7 min.", "r²SCAN+rVV10 relaxation in a fixed cell, 2 runs (2 atoms, 81 k-points, cell with vacuum, 1 step): 3 s each on 4 vCPUs (AMD EPYC).", "r²SCAN+rVV10 single point with band energies, 2 runs (2 atoms, 81 k-points, cell with vacuum): 4 s (bands at 91 k-points) and 4 s (bands at 13 k-points) on 4 vCPUs (AMD EPYC).", "HSE06 single point with band energies, 2 runs: 7 s (4 atoms, 192 k-points, bands at 3 k-points) and 8 s (2 atoms, 128 k-points, bands at 4 k-points, cell with vacuum) on 16 vCPUs.", "Together these used 12 vCPU-minutes."]}}